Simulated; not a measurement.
{"formula": "Pd3InSb2", "space_group": "P2_1/m", "property": "optical response and colour of a metal", "method": {"name": "r²SCAN", "program": "dft", "known_error": "In our tests on 21 metals, its reflectance near 633 nm missed the measured one by 4 percentage points in the median, but by 19 to 28 in copper, TiN and AuAl₂, and in an earlier test by 38 in VN."}, "notes": ["The spectrum is that of independent particles, without local fields or spin–orbit coupling. The free electrons' damping isn't calculated, but taken as 0.1 eV. The transitions between bands are smeared by 0.1 eV, and their lifetimes, which would smooth peaks and dips, are left out.", "A reflectance is a flat surface's at normal incidence, and the colour is that of its mirror reflection in daylight. They and ε are means over polarisations. The film is free-standing and has that mean ε, and the sunlight is AM1.5G. The sphere is far smaller than the wavelength, and a value for a range is a mean over photon energy.", "The lowest plasmon is taken as the first energy at which ε₁ rises through zero with an ε₂ under 2, or under 5 if that zero is sharp. The strongest peak of energy loss can lie far higher. Over 8 eV ε₁ often grazes zero, so the plasmon can be many eV wide, and another zero could have counted. Its energy hasn't been tested against measurement."], "caution": "The crystal's structure or ground state is in some doubt; see the notes after the results.", "values": {"unscreened_plasma_energy_of_free_electrons_eV": 4.48, "least_unscreened_plasma_energy_over_polarisations_eV": 3.46, "polarisation_of_plasmon_and_onset": "in the direction in which the crystal conducts best", "lowest_plasmon_eV": 14.13, "interband_onset_eV": null, "reflectance_percent": {"450 nm": 56, "550 nm": 61, "633 nm": 63, "650 nm": 64}, "permittivity_at_633_nm": {"ε1": -7.9, "ε2": 23}, "interband_ε2": {"0.5 eV": 78, "0.75 eV": 55, "1 eV": 40, "1.25 eV": 29, "1.5 eV": 30, "2 eV": 22, "3 eV": 13, "5 eV": 7.6}, "plasmonic_quality_−ε1/ε2_at_633_nm": 0.34, "colour_CIELAB": {"L*": 82, "a*": 0, "b*": 4, "C*": 4}, "sunlight_absorbed_by_an_opaque_piece_percent": 36, "daylight_through_a_10_nm_film_percent": 22, "width_of_hyperbolic_range_eV": 0.0, "absorption_of_a_small_sphere_in_water_um2_per_um3": {"400 to 700 nm": 16, "700 to 1350 nm": 4.3}, "mean_interband_ε2_from_800_to_2500_nm": 44}, "structure": {"cell": {"a": 6.239, "b": 3.847, "c": 9.966, "beta": 100.35}, "sites": [["Pd", "2e", 0.0894, 0.25, 0.1746], ["Pd", "2e", 0.2785, 0.25, 0.836], ["Pd", "2e", 0.311, 0.25, 0.507], ["In", "2e", 0.5327, 0.25, 0.2969], ["Sb", "2e", 0.7146, 0.25, 0.9588], ["Sb", "2e", 0.9451, 0.25, 0.628]], "relaxed_in": "r²SCAN", "starting_structure": "a calculated one from the Alexandria database"}, "ground_state": {"method": "r²SCAN", "program": "dft", "energy_above_hull_meV_per_atom": 58, "magnetic_order": "none"}, "notes_on_the_results": {"notes": ["The free electrons' plasma energy is 4.48 eV (5.0 along b, 4.8 at 5° from c and 3.5 nearly perpendicular to the bc plane). The plasmon is given for light polarised in the direction in which the crystal conducts best. With the transitions between bands, the lowest plasmon lies at 14.13 eV, where that polarisation's ε₁ rises through zero and ε₂, with the free electrons' part, is 1.3.", "For light polarised in the direction in which the crystal conducts best, the ε₂ of the transitions between bands is already over 1 at 0.3 eV, the lowest energy that is looked at, so no onset is given. A clear window, in which it stays under 1 just above the plasmon, is looked for only where the plasmon lies under 5 eV.", "At 633 nm, by axis, ε is −12 + 22i along b, −10 + 24i at 4° from c and −1.1 + 23i nearly perpendicular to the bc plane. Depending on the polarisation, the reflectance runs from 57 to 68%, a contrast of 11 points.", "The absorption of a small sphere of it in water has no strong, clear peak between 0.5 and 5 eV, but rises to 69 μm² per μm³ by 5 eV. The sphere's plasmon needs ε₁ near −3.5 and a small ε₂.", "From 1.05 eV to 1.78 eV, ε₁ is negative for one polarisation and positive for another, and that is the widest of several such stretches. But to count as hyperbolic it has to be larger in size than ε₂ in both, and no such range is 0.05 eV wide. Within that stretch it comes nearest at 1.48 eV, where ε is −11 + 30i along b and 7.3 + 28i along a.", "The remaining notes are on the crystal's structure and ground state.", "The crystal lies 58 meV per atom above another structure of this formula, one from Alexandria in space group Cmcm."]}, "run_times": {"this_property": ["r²SCAN single point with independent-particle optics (12 atoms, 252 k-points, 196 bands, k·p interpolation between the k-points): 1.9 min on 16 vCPUs (Intel Xeon)."]}}